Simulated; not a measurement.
{"formula": "Ra3Sc2AmO9", "space_group": "P-3m1", "property": "orbital make-up of the electronic states", "method": {"name": "r²SCAN, with Löwdin's projections of the states", "program": "our DFT code", "known_error": "In our tests on 61 crystals, our DFT code and VASP agreed within 0.05 eV on a centre and 1 point on a share nine times in ten, but another choice of orbitals often changes a share by 10 to 60% of itself, and typically moves a centre by 0.1 eV, or by 0.3 for an early metal's d and 0.7 for a metal's p."}, "notes": ["Our DFT code projects the states on free atoms' orbitals, made orthogonal by Löwdin's method, and our own script averages over energy, so counts and shares are approximate.", "A shell's centre is the mean energy of the middle 80% of its filled states, over all its element's atoms, and its marks are the means around their 10% and 90% points. Its count includes its share of the bonds, so a formally empty shell has one too.", "What a shell has below the lowest energy that is counted, as in the 2s bands of N, O and F, is left out, so its count can be short.", "Energies are from the valence-band top, and states are counted down to −12 eV. A shell may have gaps between its marks, so its centre is a mean and needn't be a level. Weight in a distant band can pull a mark far out, and the centre too.", "In reality the 5f states of Am are much changed by spin–orbit coupling and by correlation, which are left out, so their figures are only a rough guide.", "The shares of the highest filled and the lowest empty state are means over any states that are degenerate with them. Those within 0.3 eV can differ, since a flatter band nearby can outweigh that state.", "The rest of the states lies in shells that aren't named, such as most elements' outer s, or in no orbital, as between the atoms. Most metals' empty p shells aren't projected on, so their neighbours' counts and shares take in part of that weight.", "The empty d shell of Ra is projected on for the shares, and not for the counts.", "The d shells of Ra, Sc and Am are wide enough to take in part of the neighbours' states, so their weight in the filled states can be too high.", "The remaining notes are on the crystal's structure and ground state.", "Nearly all the compounds of Am and Ra from which the hull is built are copies of like elements' compounds, so a missing competing phase is likelier than usual.", "A partly filled 5f shell has several states in r²SCAN, and a calculation can end in one that is up to 0.1 eV per atom above the lowest, with another gap and another ranking of the magnetic orders. In our tests against measurement, r²SCAN bound trivalent americium too weakly, by about 0.8 eV for each Am atom, and tetravalent by 0.4. So it can make americium divalent where it really isn't.", "r²SCAN puts the filled 5f levels of americium too high and the empty ones too low, so the real gap may be much wider than r²SCAN's, as it was by 1.5 to 2 eV in our tests of three dioxides.", "The ground state's two gaps alone don't show whether spin–orbit coupling has inverted the bands.", "r²SCAN can choose the wrong magnetic order, or give one to a crystal that really has none."], "caution": "The crystal's structure or ground state is in some doubt; see the notes after the results.", "values": {"filled_shells": {"Sc 3d": {"electrons_per_atom": 1.3, "centre_eV": -2.34, "lower_mark_eV": -4.5, "upper_mark_eV": -1.3}, "Am 6d": {"electrons_per_atom": 1.7, "centre_eV": -3.62, "lower_mark_eV": -8.3, "upper_mark_eV": -2.5}, "Am 5f": {"electrons_per_atom": 5.8, "centre_eV": -1.96, "lower_mark_eV": -3.1, "upper_mark_eV": -0.3}, "O 2p": {"electrons_per_atom": 5.0, "centre_eV": -2.04, "lower_mark_eV": -3.6, "upper_mark_eV": -0.7}}, "shares_within_0.3_eV_of_the_valence_band_top_percent": {"O 2p": 50, "Am 5f": 45, "Ra 6d": 3, "the rest": 3}, "shares_within_0.3_eV_of_the_conduction_band_bottom_percent": {"Am 5f": 66, "O 2p": 29, "Ra 6d": 2, "Sc 3d": 1, "the rest": 2}, "shares_of_the_highest_filled_state_percent": {"O 2p": 61, "Am 5f": 36, "the rest": 2}, "shares_of_the_lowest_empty_state_percent": {"Am 5f": 72, "O 2p": 21, "Ra 6d": 3, "Sc 3d": 2, "the rest": 1}, "other_spins_edge_below_the_valence_band_top_eV": 0.31, "other_spins_edge_above_the_conduction_band_bottom_eV": 1.53, "top_and_bottom_have_opposite_spins": false}, "structure": {"cell": {"a": 5.993, "c": 7.382}, "sites": [["Ra", "1a", 0, 0, 0], ["Ra", "2d", "1/3", "2/3", 0.325], ["Sc", "2d", "1/3", "2/3", 0.8516], ["Am", "1b", 0, 0, 0.5], ["O", "3e", 0.5, 0, 0], ["O", "6i", 0.1634, 0.8366, 0.662]], "relaxed_in": "r²SCAN", "starting_structure": "a guess, made by putting other elements into another crystal's structure, with its cell estimated from like compounds, by learned potentials and a fit to DFT's volumes"}, "ground_state": {"method": "r²SCAN", "program": "our DFT code", "energy_above_hull_meV_per_atom": 0, "magnetic_order": "ferromagnetic", "kind_of_order_is_decided_in_this_method": false}, "notes_on_the_results": {"notes": ["The remaining notes are on the crystal's structure and ground state.", "The ground state's moments on americium are the spins alone, without the orbital moments that spin–orbit coupling brings. The real moments on americium, and their order, may be quite different, or they may vanish.", "The magnetic order is undecided, since an order that lay near or below parallel spins in rougher runs has no final run on this structure.", "A distortion to a lower symmetry shifts atoms by up to 0.03 Å, which is averaged out in the structure that is given."]}, "run_times": {"this_property": ["Our DFT code, r²SCAN single point with density of states, 2 runs (30 atoms, 6×6×6 k-mesh, 11×11×11 k-mesh for the density of states, spin-polarised): 17 to 20 min each on 16 vCPUs (Intel Xeon).", "Of these, the runs added for the analysis of the shells (methods run: r²SCAN) used 4.5 vCPU-hours.", "Of these, the runs added for the analysis of the band edges (methods run: r²SCAN) used 5.3 vCPU-hours.", "A calculation may also rest on runs that weren't added for it."]}}